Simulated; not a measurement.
{"material": "amorphous Al₀.₅Si₀.₅N₁.₁₇ on monolayer WSe₂", "family": "amorphous insulators on monolayer channels", "design": {"channel": "WSe2", "host": "Al", "guest": "Si", "share": 0.5, "nitrogen": 1}, "what": "one periodic stack of amorphous Al₀.₅Si₀.₅N₁.₁₇ and monolayer WSe₂, with two interfaces", "formula": "Al37W12H8N89Se24Si37", "method": "A stack is periodic, with one perfect trigonal prismatic sheet of 12 formula units between the two faces of a film of the insulator. The film was melted and quenched alone by the learned potential PET-MAD, with every mass set to 25 u, and four hydrogens on each face, which extra anions balance (two H₂O in an oxide). Restraints kept it within 21 Å, the anions apart, and each hydrogen on an anion near its face. That potential, with D3's dispersion, laid the sheet on the film and set the stack's height. Then r²SCAN+rVV10 relaxed its atoms for up to about eight steps at Γ, and r²SCAN at one other k-point lined up the sheet and the film's middle by the potentials at their atoms. The insulator's edges are medians over 5 cells of the glass alone, which PET-MAD quenched and r²SCAN relaxed. They are from PBE0 with 1/ε∞ of exact exchange, in one snapshot of PET-MAD's zero-point and 300 K vibrations. The sheet is cut from the 2H crystal, as r²SCAN+rVV10 relaxes that. Its edges are the free sheet's in HSE06, each moved as spin–orbit coupling moves r²SCAN's. The code is our DFT code, but for the crystal, the spin–orbit shifts and the glass's ε∞, which are VASP's.", "check_against_measurements": {"summary": "This method failed its check, against 20 barriers for holes by photoemission on MoS₂ and WS₂ of one or more layers. A change of insulator was 1.31 eV off (root mean square), where 0.5 was allowed and predicting no change gives 1.28. The values were 1.0 eV off, and the worst, one each of TiO₂ and ZnO, 2.5 eV. Three changes of channel on silica were 0.95 eV off, against 0.57. Six conduction edges by internal photoemission were from 0.4 eV too low to 1.4 eV too high. These figures are from before hydrogen was tethered to the anions in the melt. The channel's gap, which the barrier for electrons subtracts, is unchecked, as are the density, the permittivity and the bonds.", "properties": {}}, "caveats": ["The barriers rest on the dipoles of the film's faces, which the potential and the assumed amount of hydrogen set, and the standard errors leave that out. The potential feels no long-range field, and nothing keeps a film unpolarised. So a stack's barriers are for the film's middle, between faces whose own can differ by 2 eV. An insulator that is grown on a sheet may meet it quite differently, and its screening of the sheet's gap isn't included.", "A stack has a gap if r²SCAN gives it over 0.3 eV at its one k-point. The others are averaged in, and the mean is unsound if they are the majority.", "By our own rule, a cell is partly crystallised if its cations' strongest Bragg peak is over half a perfect crystal's. Glassy ones have 0.15 to 0.4 of it, and some lie between.", "The hybrid's gaps of these glasses can miss those of real films by about 2 eV either way. Silica's is 9.9 eV against a measured 8.9 (Afanas'ev and Stesmans, 2000).", "The quick quench leaves defects in some films, such as molecules of water, or silicon with under four anions."], "this_stack": {"electron_barrier_ev": 1.806, "hole_barrier_ev": 0.694, "r2scan_gap_at_one_k_point_ev": 1.212}, "mean_of_all_stacks": {"electron_barrier_ev": 1.005, "hole_barrier_ev": 1.495, "percent_with_a_gap": 93.75}, "partly_crystallised": false, "strongest_bragg_peak_of_the_cations": 0.227, "closest_pair_across_without_hydrogen": {"atoms": "Se–Si", "angstrom": 2.95}, "hydrogens_on_no_anion": 0, "oxygens_with_two_or_more_hydrogens": 0, "silicons_with_under_four_anions": 2, "quench_ps": 14.7, "structure_from_learned_potential": {"lattice_angstrom": [[11.424, 0.0, 0.0], [-5.712, 9.894, 0.0], [0.0, 0.0, 25.699]], "sites_fractional": [["W", 0.138, 0.6633, 0.0645], ["Se", 0.8063, 0.3312, 0.9988], ["Se", 0.8075, 0.3325, 0.1279], ["W", 0.3062, 0.9987, 0.0644], ["Se", 0.9735, 0.6642, 0.9987], ["Se", 0.9724, 0.6651, 0.1288], ["W", 0.14, 0.1637, 0.063], ["Se", 0.8072, 0.8312, 0.9982], ["Se", 0.8076, 0.8322, 0.1272], ["W", 0.3059, 0.4968, 0.0627], ["Se", 0.9737, 0.1648, 0.9982], ["Se", 0.974, 0.1646, 0.1281], ["W", 0.473, 0.831, 0.0636], ["Se", 0.1386, 0.4975, 0.999], ["Se", 0.1398, 0.4964, 0.1281], ["W", 0.4738, 0.3312, 0.0632], ["Se", 0.1408, 0.9975, 0.9983], ["Se", 0.139, 0.9976, 0.1284], ["W", 0.64, 0.6643, 0.063], ["Se", 0.3071, 0.3304, 0.9981], ["Se", 0.3065, 0.3302, 0.1272], ["W", 0.8076, 0.9985, 0.0629], ["Se", 0.4721, 0.6648, 0.9982], ["Se", 0.4722, 0.6635, 0.1271], ["W", 0.6402, 0.1647, 0.0636], ["Se", 0.3039, 0.8307, 0.0013], ["Se", 0.3065, 0.831, 0.1289], ["W", 0.8064, 0.4986, 0.0636], ["Se", 0.4732, 0.1637, 0.9992], ["Se", 0.4741, 0.1655, 0.1287], ["W", 0.974, 0.8314, 0.0632], ["Se", 0.6401, 0.4977, 0.9982], ["Se", 0.6393, 0.4982, 0.1283], ["W", 0.973, 0.3307, 0.0634], ["Se", 0.6395, 0.9977, 0.9987], ["Se", 0.6405, 0.997, 0.1277], ["Al", 0.1194, 0.6017, 0.5409], ["N", 0.6953, 0.8218, 0.4781], ["N", 0.574, 0.4491, 0.7906], ["Si", 0.7434, 0.2918, 0.3818], ["Si", 0.2517, 0.2239, 0.3576], ["Si", 0.3316, 0.0194, 0.3299], ["N", 0.0712, 0.1576, 0.7593], ["N", 0.4922, 0.4049, 0.4035], ["N", 0.0844, 0.0978, 0.3521], ["Al", 0.2181, 0.3916, 0.4013], ["Si", 0.6938, 0.5035, 0.7409], ["Al", 0.4853, 0.5483, 0.7976], ["Si", 0.2146, 0.2627, 0.7966], ["N", 0.5583, 0.684, 0.5858], ["Al", 0.7259, 0.8205, 0.618], ["N", 0.7055, 0.8675, 0.6835], ["N", 0.6856, 0.3795, 0.3429], ["N", 0.283, 0.4491, 0.786], ["N", 0.4098, 0.8521, 0.8873], ["Al", 0.4628, 0.9955, 0.6445], ["Al", 0.9303, 0.1549, 0.3573], ["Al", 0.83, 0.3346, 0.6778], ["N", 0.1339, 0.4823, 0.4869], ["N", 0.5791, 0.0082, 0.6928], ["Al", 0.7644, 0.0609, 0.6794], ["N", 0.1629, 0.0516, 0.5648], ["N", 0.9146, 0.8345, 0.4169], ["N", 0.958, 0.1252, 0.6749], ["Si", 0.15, 0.4324, 0.8303], ["N", 0.7235, 0.5811, 0.4601], ["N", 0.7802, 0.197, 0.3378], ["Si", 0.9775, 0.9682, 0.7868], ["N", 0.0849, 0.971, 0.8297], ["N", 0.7609, 0.3945, 0.6287], ["Al", 0.5051, 0.2527, 0.5583], ["N", 0.0359, 0.3194, 0.3957], ["Al", 0.7609, 0.4792, 0.5085], ["Al", 0.7729, 0.8742, 0.2633], ["Si", 0.8647, 0.2798, 0.2788], ["N", 0.3766, 0.1931, 0.3355], ["N", 0.6818, 0.5398, 0.5633], ["N", 0.2953, 0.4656, 0.2408], ["Al", 0.9643, 0.693, 0.5784], ["Si", 0.4989, 0.0026, 0.3882], ["N", 0.8359, 0.2107, 0.6165], ["N", 0.6715, 0.2915, 0.5247], ["N", 0.651, 0.7112, 0.2356], ["Si", 0.4198, 0.7055, 0.5748], ["Si", 0.7362, 0.7876, 0.7357], ["N", 0.8934, 0.4336, 0.4181], ["N", 0.4192, 0.4767, 0.4941], ["Si", 0.3116, 0.5515, 0.4826], ["N", 0.6201, 0.1594, 0.4195], ["N", 0.3193, 0.4566, 0.674], ["N", 0.2875, 0.9071, 0.6699], ["N", 0.1623, 0.605, 0.3664], ["Al", 0.8386, 0.0618, 0.4771], ["Si", 0.9916, 0.9797, 0.543], ["N", 0.3279, 0.9256, 0.4992], ["N", 0.6261, 0.2117, 0.801], ["Si", 0.2482, 0.0333, 0.8141], ["Al", 0.4388, 0.9677, 0.8311], ["Al", 0.7984, 0.6585, 0.3961], ["Al", 0.225, 0.9764, 0.6191], ["Si", 0.649, 0.0682, 0.2965], ["Al", 0.9942, 0.2583, 0.7285], ["N", 0.9257, 0.6378, 0.3541], ["Si", 0.3914, 0.325, 0.4579], ["N", 0.3877, 0.0916, 0.8588], ["N", 0.5202, 0.687, 0.8528], ["N", 0.6113, 0.4777, 0.6805], ["Al", 0.2532, 0.7474, 0.6305], ["Si", 0.0709, 0.0787, 0.6973], ["N", 0.1462, 0.289, 0.8534], ["N", 0.0837, 0.7249, 0.4462], ["Si", 0.9441, 0.7482, 0.7046], ["Si", 0.2382, 0.8841, 0.4443], ["N", 0.1709, 0.9279, 0.3021], ["Si", 0.0248, 0.603, 0.398], ["N", 0.4905, 0.8433, 0.3997], ["Si", 0.6593, 0.5838, 0.2623], ["N", 0.4373, 0.8563, 0.5959], ["N", 0.9935, 0.0656, 0.4901], ["Al", 0.5437, 0.8432, 0.4733], ["Al", 0.5008, 0.5041, 0.5617], ["N", 0.0028, 0.2642, 0.2895], ["N", 0.8109, 0.2025, 0.7324], ["Al", 0.4344, 0.3994, 0.665], ["N", 0.1583, 0.1439, 0.2476], ["Si", 0.9486, 0.153, 0.61], ["Al", 0.738, 0.7011, 0.5139], ["N", 0.4033, 0.3299, 0.5963], ["Si", 0.2435, 0.824, 0.729], ["N", 0.8227, 0.0194, 0.4049], ["Al", 0.984, 0.7712, 0.2994], ["N", 0.7236, 0.1762, 0.2441], ["Si", 0.3857, 0.5073, 0.297], ["Si", 0.8299, 0.5026, 0.3106], ["Si", 0.392, 0.7015, 0.8749], ["Si", 0.6766, 0.1734, 0.4844], ["N", 0.115, 0.2688, 0.593], ["Al", 0.8092, 0.324, 0.7861], ["Si", 0.6269, 0.8228, 0.8108], ["N", 0.3197, 0.2012, 0.7884], ["Al", 0.8169, 0.3369, 0.5731], ["Al", 0.0632, 0.431, 0.3334], ["N", 0.933, 0.803, 0.5271], ["Al", 0.1631, 0.2997, 0.2617], ["Si", 0.337, 0.6731, 0.3747], ["Al", 0.0095, 0.5332, 0.741], ["N", 0.4188, 0.66, 0.321], ["Si", 0.4478, 0.9624, 0.5442], ["N", 0.5682, 0.706, 0.7568], ["N", 0.9918, 0.9164, 0.721], ["N", 0.3966, 0.7078, 0.5086], ["Al", 0.6315, 0.0891, 0.7574], ["N", 0.144, 0.7685, 0.584], ["N", 0.2074, 0.1207, 0.6591], ["N", 0.8176, 0.4492, 0.7381], ["N", 0.5245, 0.4728, 0.2969], ["N", 0.1535, 0.9712, 0.4571], ["Si", 0.9829, 0.3652, 0.4531], ["N", 0.3001, 0.9285, 0.7822], ["N", 0.3304, 0.9522, 0.3907], ["N", 0.3206, 0.7202, 0.717], ["Al", 0.2753, 0.0568, 0.5109], ["N", 0.2294, 0.5756, 0.8702], ["N", 0.9281, 0.8896, 0.2814], ["Al", 0.1787, 0.4305, 0.6321], ["N", 0.0085, 0.4194, 0.7997], ["N", 0.2614, 0.3703, 0.3316], ["N", 0.9343, 0.4467, 0.2921], ["N", 0.0669, 0.4329, 0.6941], ["N", 0.7967, 0.6778, 0.74], ["N", 0.8761, 0.9803, 0.586], ["N", 0.8514, 0.2294, 0.4857], ["N", 0.2373, 0.2476, 0.4248], ["N", 0.8098, 0.5999, 0.2663], ["Al", 0.0753, 0.0662, 0.4286], ["Si", 0.7291, 0.5237, 0.6304], ["Al", 0.5148, 0.8261, 0.7217], ["Al", 0.498, 0.2643, 0.8102], ["Si", 0.2244, 0.2071, 0.6013], ["N", 0.3547, 0.5664, 0.4177], ["Al", 0.2666, 0.5332, 0.7225], ["Al", 0.548, 0.5737, 0.4299], ["N", 0.7994, 0.8942, 0.7921], ["N", 0.8708, 0.6921, 0.6396], ["N", 0.4095, 0.2239, 0.4978], ["N", 0.496, 0.0331, 0.3209], ["N", 0.677, 0.9359, 0.2963], ["Al", 0.5825, 0.7985, 0.344], ["Si", 0.5225, 0.3562, 0.3454], ["N", 0.9288, 0.5252, 0.5431], ["N", 0.0687, 0.711, 0.7241], ["Si", 0.0053, 0.8195, 0.4651], ["Si", 0.779, 0.8591, 0.4184], ["N", 0.5644, 0.9264, 0.7944], ["N", 0.4318, 0.0785, 0.5863], ["N", 0.6688, 0.7164, 0.3792], ["Si", 0.0858, 0.0197, 0.2931], ["N", 0.2458, 0.5928, 0.5946], ["N", 0.5958, 0.0096, 0.5078], ["H", 0.7086, 0.1546, 0.2058], ["H", 0.3143, 0.5224, 0.2087], ["H", 0.2283, 0.1401, 0.2247], ["H", 0.5601, 0.7013, 0.2269], ["H", 0.3376, 0.8494, 0.911], ["H", 0.1664, 0.6085, 0.8824], ["H", 0.3755, 0.102, 0.8973], ["H", 0.0759, 0.2125, 0.8752]]}, "structure_after_r2scan": {"lattice_angstrom": [[11.424, 0.0, 0.0], [-5.712, 9.894, 0.0], [0.0, 0.0, 25.699]], "sites_fractional": [["W", 0.0723, 0.6845, 0.0582], ["Se", 0.7399, 0.352, 0.9929], ["Se", 0.7407, 0.3527, 0.1231], ["W", 0.2391, 0.0189, 0.0578], ["Se", 0.9066, 0.6844, 0.9925], ["Se", 0.9065, 0.6864, 0.123], ["W", 0.0733, 0.1839, 0.0566], ["Se", 0.74, 0.852, 0.9919], ["Se", 0.7423, 0.8552, 0.1218], ["W", 0.2387, 0.5167, 0.0579], ["Se", 0.9067, 0.1861, 0.992], ["Se", 0.9077, 0.1848, 0.122], ["W", 0.4071, 0.8527, 0.0577], ["Se", 0.0728, 0.5184, 0.9931], ["Se", 0.0731, 0.518, 0.1233], ["W", 0.4066, 0.3526, 0.0579], ["Se", 0.074, 0.018, 0.9914], ["Se", 0.0722, 0.0179, 0.1223], ["W", 0.5752, 0.6853, 0.0579], ["Se", 0.2406, 0.3521, 0.9921], ["Se", 0.2374, 0.3486, 0.1221], ["W", 0.7399, 0.0193, 0.0569], ["Se", 0.407, 0.6837, 0.9939], ["Se", 0.4074, 0.6852, 0.1225], ["W", 0.5739, 0.1856, 0.0582], ["Se", 0.2384, 0.8517, 0.9937], ["Se", 0.2399, 0.8522, 0.1229], ["W", 0.7402, 0.5189, 0.058], ["Se", 0.4072, 0.1863, 0.9935], ["Se", 0.4063, 0.1854, 0.123], ["W", 0.9075, 0.8524, 0.0569], ["Se", 0.5738, 0.5185, 0.9926], ["Se", 0.5733, 0.518, 0.123], ["W", 0.9068, 0.3523, 0.0578], ["Se", 0.573, 0.0198, 0.9925], ["Se", 0.5736, 0.0182, 0.1226], ["Al", 0.1324, 0.5946, 0.5443], ["N", 0.7184, 0.8303, 0.4789], ["N", 0.586, 0.4439, 0.7924], ["Si", 0.7602, 0.2874, 0.3824], ["Si", 0.2691, 0.2192, 0.3579], ["Si", 0.347, 0.0146, 0.3309], ["N", 0.082, 0.1518, 0.7612], ["N", 0.5078, 0.3994, 0.4042], ["N", 0.1016, 0.0938, 0.3521], ["Al", 0.235, 0.3864, 0.4011], ["Si", 0.7063, 0.4986, 0.7427], ["Al", 0.4957, 0.5422, 0.8003], ["Si", 0.2253, 0.2567, 0.7987], ["N", 0.5766, 0.6801, 0.5864], ["Al", 0.7518, 0.8085, 0.6222], ["N", 0.7191, 0.8604, 0.6856], ["N", 0.7019, 0.3746, 0.3433], ["N", 0.2935, 0.4434, 0.7885], ["N", 0.414, 0.8417, 0.8898], ["Al", 0.4778, 0.9918, 0.6462], ["Al", 0.9499, 0.1534, 0.3576], ["Al", 0.8373, 0.327, 0.6799], ["N", 0.149, 0.48, 0.4882], ["N", 0.5924, 0.0023, 0.6952], ["Al", 0.7764, 0.0528, 0.682], ["N", 0.1782, 0.0469, 0.5657], ["N", 0.9319, 0.8334, 0.4172], ["N", 0.9696, 0.1197, 0.6766], ["Si", 0.1593, 0.4257, 0.8322], ["N", 0.7374, 0.5799, 0.4616], ["N", 0.7961, 0.1927, 0.3376], ["Si", 0.988, 0.964, 0.7892], ["N", 0.0952, 0.9663, 0.8324], ["N", 0.7743, 0.3926, 0.6306], ["Al", 0.5201, 0.2488, 0.5599], ["N", 0.0543, 0.3183, 0.3959], ["Al", 0.7736, 0.4767, 0.5106], ["Al", 0.7884, 0.8707, 0.2632], ["Si", 0.8813, 0.2764, 0.2792], ["N", 0.3939, 0.1888, 0.3361], ["N", 0.6938, 0.5334, 0.5644], ["N", 0.3169, 0.4618, 0.2402], ["Al", 0.978, 0.6916, 0.5798], ["Si", 0.5144, 0.9988, 0.3895], ["N", 0.851, 0.2092, 0.6176], ["N", 0.6876, 0.2886, 0.5258], ["N", 0.6676, 0.7062, 0.235], ["Si", 0.4378, 0.7028, 0.5758], ["Si", 0.7468, 0.7815, 0.7386], ["N", 0.9103, 0.4295, 0.4173], ["N", 0.4324, 0.4705, 0.4946], ["Si", 0.3267, 0.5473, 0.4833], ["N", 0.6369, 0.1554, 0.4199], ["N", 0.3328, 0.452, 0.6762], ["N", 0.3035, 0.9054, 0.6718], ["N", 0.1783, 0.6047, 0.3664], ["Al", 0.8541, 0.0559, 0.4772], ["Si", 0.0077, 0.978, 0.544], ["N", 0.3399, 0.9189, 0.5014], ["N", 0.6403, 0.2089, 0.8025], ["Si", 0.2586, 0.0275, 0.8162], ["Al", 0.4444, 0.9553, 0.8331], ["Al", 0.8146, 0.6567, 0.3977], ["Al", 0.2343, 0.966, 0.6203], ["Si", 0.6648, 0.064, 0.2968], ["Al", 0.0062, 0.2532, 0.7296], ["N", 0.9397, 0.6342, 0.3549], ["Si", 0.4062, 0.3195, 0.4589], ["N", 0.399, 0.0831, 0.8603], ["N", 0.5292, 0.6802, 0.8565], ["N", 0.6241, 0.4741, 0.682], ["Al", 0.2704, 0.7434, 0.6336], ["Si", 0.0829, 0.0735, 0.6991], ["N", 0.1552, 0.2819, 0.8555], ["N", 0.098, 0.7223, 0.4462], ["Si", 0.9554, 0.7453, 0.7065], ["Si", 0.2533, 0.8804, 0.4459], ["N", 0.1863, 0.9228, 0.3026], ["Si", 0.0401, 0.6003, 0.3987], ["N", 0.5043, 0.8381, 0.4002], ["Si", 0.6766, 0.581, 0.2637], ["N", 0.4522, 0.852, 0.5972], ["N", 0.0101, 0.0629, 0.4906], ["Al", 0.5609, 0.8414, 0.4743], ["Al", 0.5137, 0.4981, 0.5626], ["N", 0.0213, 0.2638, 0.29], ["N", 0.8231, 0.1969, 0.7343], ["Al", 0.4482, 0.3963, 0.6664], ["N", 0.1768, 0.1419, 0.2478], ["Si", 0.9618, 0.1481, 0.6115], ["Al", 0.7515, 0.7017, 0.5157], ["N", 0.4167, 0.3247, 0.5979], ["Si", 0.2542, 0.8195, 0.73], ["N", 0.8408, 0.0173, 0.4038], ["Al", 0.9986, 0.7669, 0.2997], ["N", 0.7405, 0.1723, 0.244], ["Si", 0.4041, 0.5045, 0.2973], ["Si", 0.8453, 0.499, 0.3112], ["Si", 0.3993, 0.6919, 0.8791], ["Si", 0.6929, 0.1707, 0.4855], ["N", 0.1287, 0.264, 0.5948], ["Al", 0.8221, 0.3196, 0.7879], ["Si", 0.6352, 0.8163, 0.8136], ["N", 0.3308, 0.196, 0.7909], ["Al", 0.832, 0.3356, 0.5754], ["Al", 0.0787, 0.4302, 0.3342], ["N", 0.9474, 0.8001, 0.5279], ["Al", 0.1825, 0.2982, 0.2632], ["Si", 0.3524, 0.6692, 0.3754], ["Al", 0.0218, 0.5282, 0.7417], ["N", 0.4347, 0.6562, 0.3216], ["Si", 0.4627, 0.9592, 0.5459], ["N", 0.5785, 0.7011, 0.7597], ["N", 0.0035, 0.9122, 0.7238], ["N", 0.4162, 0.7037, 0.5092], ["Al", 0.6429, 0.0837, 0.76], ["N", 0.1565, 0.7651, 0.5887], ["N", 0.2169, 0.112, 0.6603], ["N", 0.8295, 0.4437, 0.7392], ["N", 0.5418, 0.4691, 0.2979], ["N", 0.1699, 0.9683, 0.4581], ["Si", 0.9994, 0.3616, 0.4536], ["N", 0.3077, 0.9207, 0.784], ["N", 0.3463, 0.9493, 0.392], ["N", 0.3314, 0.7147, 0.7168], ["Al", 0.2908, 0.0526, 0.5124], ["N", 0.2367, 0.5654, 0.8737], ["N", 0.9452, 0.8866, 0.2799], ["Al", 0.193, 0.4261, 0.6338], ["N", 0.0195, 0.4151, 0.8013], ["N", 0.28, 0.3661, 0.3314], ["N", 0.9495, 0.4434, 0.2922], ["N", 0.0827, 0.4288, 0.6961], ["N", 0.8091, 0.6728, 0.7422], ["N", 0.8934, 0.9757, 0.588], ["N", 0.8666, 0.2239, 0.4846], ["N", 0.2532, 0.2425, 0.425], ["N", 0.8271, 0.5967, 0.2663], ["Al", 0.0911, 0.0615, 0.4292], ["Si", 0.7396, 0.5198, 0.6314], ["Al", 0.5265, 0.8207, 0.7232], ["Al", 0.5103, 0.2583, 0.8112], ["Si", 0.2374, 0.2014, 0.6031], ["N", 0.3685, 0.5609, 0.418], ["Al", 0.2775, 0.527, 0.7244], ["Al", 0.5617, 0.5679, 0.4306], ["N", 0.8095, 0.887, 0.7956], ["N", 0.8764, 0.6951, 0.6397], ["N", 0.4254, 0.2192, 0.4987], ["N", 0.5113, 0.0281, 0.3217], ["N", 0.69, 0.9297, 0.2959], ["Al", 0.5979, 0.7951, 0.3449], ["Si", 0.539, 0.3518, 0.3462], ["N", 0.9428, 0.523, 0.5447], ["N", 0.0792, 0.7057, 0.7238], ["Si", 0.0205, 0.8168, 0.4661], ["Si", 0.7962, 0.8577, 0.4184], ["N", 0.5728, 0.9199, 0.7971], ["N", 0.4482, 0.0748, 0.5877], ["N", 0.6834, 0.7129, 0.3807], ["Si", 0.1029, 0.016, 0.2929], ["N", 0.262, 0.5896, 0.5955], ["N", 0.6084, 0.0065, 0.5082], ["H", 0.7248, 0.1516, 0.2057], ["H", 0.328, 0.5253, 0.211], ["H", 0.2458, 0.1378, 0.2245], ["H", 0.5756, 0.6957, 0.2278], ["H", 0.3391, 0.8393, 0.9119], ["H", 0.1737, 0.6008, 0.8833], ["H", 0.3878, 0.0947, 0.8987], ["H", 0.0807, 0.2031, 0.875]]}, "definitions": "The barrier for holes is the channel's valence edge less the insulator's, and that for electrons is the insulator's conduction edge less the channel's. By our own rule, the glass's valence edge passes over one filled level for every 20 anions, which in oxides usually puts it 0.2 to 0.7 eV under the highest, and with nitrogen can put it further. Its conduction edge passes over up to as many empty levels that are spread over fewer than ten atoms.", "run_times": ["r²SCAN and HSE06 on the channel in our DFT code, 2 runs (3 to 12 atoms): 24 to 45 s each on 16 vCPUs (AMD EPYC, Intel Xeon).", "melt, quench and vibrations of the glass with PET-MAD, 6 runs (130 atoms): 1,259 to 3,785 s each on 4 vCPUs (AMD EPYC, Intel Xeon).", "r²SCAN relaxation of the glass in our DFT code, 5 runs (130 atoms): 117 to 394 s each on 16 vCPUs (AMD EPYC, Intel Xeon).", "levels of the glass in our DFT code, once with HSE06 and twice with dielectric-dependent PBE0, 5 runs (130 atoms): 137 to 277 s each on 16 vCPUs (AMD EPYC, Intel Xeon).", "r²SCAN relaxation of the glass in our DFT code, with no result: 255 s on 16 vCPUs (Intel Xeon).", "melt and quench of the film with PET-MAD, 16 runs (171 atoms): 2,177 to 3,302 s each on 4 vCPUs (AMD EPYC).", "relaxation of the sheet on the film with PET-MAD and D3, 16 runs (207 atoms): 359 to 943 s each on 4 vCPUs (AMD EPYC).", "r²SCAN+rVV10 relaxation of the stack in our DFT code, 16 runs (207 atoms): 64 to 144 s each on 16 vCPUs (AMD EPYC, Intel Xeon)."]}